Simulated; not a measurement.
{"material": "Pd(001) on TiSi₂(111) (C49 structure)", "family": "metal films on ceramics with which they would react", "design": {"metal": "Pd(001)", "substrate": "C49-TiSi2(111)"}, "interface": "Pd(001) on TiSi₂(111) (C49 structure)", "metal_structure": "fcc", "model": "A clean film on a clean face, at 0 K. It is strained to a common cell with at least six of its atoms to a layer, and never to a smaller one or a multiple of that, even where the two lattices match, so it usually meets the face at many different sites. The work of adhesion is the work to part them, or twice the metal's surface energy if that is less. The contact angle follows from it by the Young–Dupré equation.", "method": "r²SCAN+rVV10 with PAW at 450 eV, in the DFT code. The learned potential PET-MAD searched for the face's reconstruction and the film's placing, and DFT relaxed the lowest that it found, with the ceramic's lower half held and the film's outer layers rigid. There is no dipole correction. Each material's crystal and surface energy, and an insulator's band edges, were calculated once beforehand, and aren't among this design's timed runs.", "check_against_measurements": {"summary": "This method failed its check. On 45 pairs that would react, changes in the work of adhesion were 1.3 J/m² from those of liquid drops, mostly read at second hand, where 0.45 was allowed and predicting none gives 0.94. Under half of the large changes had the right sign. The drops' works were divided by 0.78, for temperature. A real drop lies on the products of its reaction, while this film lies on the unreacted crystal. The angle was not scored, and the height and any barrier are unchecked.", "properties": {}}, "work_of_adhesion_J_per_m2": 4.2, "work_to_part_J_per_m2": 4.23, "work_to_part_before_sides_relax_J_per_m2": 5.27, "work_to_part_by_PET_MAD_J_per_m2": 3.69, "given_back_as_sides_relax_J_per_m2": {"film": 0.59, "ceramic": 0.45}, "contact_angle_degrees": 0, "metal_surface_energy_J_per_m2": 2.1, "ceramic_surface_energy_mean_of_both_faces_J_per_m2": 1.95, "first_layer_above_highest_ceramic_atom_angstrom": 1.01, "first_layer_to_nearest_ceramic_atom": {"Pd–Si": {"least_angstrom": 2.21, "mean_angstrom": 2.32, "film_atoms": 9, "film_atoms_near_the_least": 9, "near_means_within_angstrom": 0.35}, "Pd–Ti": {"least_angstrom": 2.63, "mean_angstrom": 3.12, "film_atoms": 9, "film_atoms_near_the_least": 5, "near_means_within_angstrom": 0.35}}, "in_the_top_angstrom_of_a_cell_of_the_bare_face": "3 Si and 1 Ti", "area_angstrom2": 68.6, "film_principal_strains": [0.0678, -0.057], "angle_as_laid_between_film_shortest_in_plane_bond_and_face_shortest_repeat_degrees": 31.3, "k_mesh": [4, 3, 1], "crystals": ["TiSi₂ is indexed in Cmcm, with a = 3.521 Å, b = 13.469 Å, c = 3.562 Å, as DFT relaxed it. It started from the Materials Project's entry mp-1077503, which PET-MAD relaxed first."], "structure_relaxed_by_PET_MAD": {"cell_angstrom": [[-6.07, 4.929, 0.0], [-7.852, -4.929, 0.0], [0.0, 0.0, 27.694]], "elements": ["Si", "Si", "Ti", "Ti", "Ti", "Ti", "Si", "Si", "Si", "Si", "Si", "Si", "Si", "Si", "Ti", "Ti", "Ti", "Ti", "Si", "Si", "Si", "Si", "Si", "Si", "Si", "Si", "Ti", "Ti", "Ti", "Ti", "Si", "Si", "Si", "Si", "Si", "Si", "Si", "Si", "Ti", "Ti", "Ti", "Ti", "Si", "Si", "Si", "Si", "Si", "Si", "Pd", "Pd", "Pd", "Pd", "Pd", "Pd", "Pd", "Pd", "Pd", "Pd", "Pd", "Pd", "Pd", "Pd", "Pd", "Pd", "Pd", "Pd", "Pd", "Pd", "Pd", "Pd", "Pd", "Pd", "Pd", "Pd", "Pd", "Pd", "Pd", "Pd", "Pd", "Pd", "Pd", "Pd", "Pd", "Pd"], "positions_angstrom": [[-6.299, 2.991, 5.5], [-7.189, -1.939, 5.5], [-8.185, -4.316, 5.846], [-7.294, 0.614, 5.846], [-11.768, -1.156, 6.572], [-4.807, -1.156, 6.572], [-4.792, 1.391, 6.356], [-5.683, -3.538, 6.356], [-9.344, -0.308, 7.154], [-2.384, -0.308, 7.154], [-9.791, -2.762, 7.19], [-8.9, 2.167, 7.19], [-6.308, 0.433, 8.098], [-7.198, -4.496, 8.098], [-7.373, -1.949, 8.179], [-6.482, 2.98, 8.179], [-3.852, 1.244, 8.912], [-10.812, 1.244, 8.912], [-11.755, -1.136, 9.05], [-4.794, -1.136, 9.05], [-9.323, -2.85, 9.744], [-8.432, 2.079, 9.744], [-8.887, -0.384, 9.746], [-1.926, -0.384, 9.746], [-5.508, 2.824, 10.553], [-6.426, -2.118, 10.495], [-6.502, 0.449, 10.646], [-7.419, -4.484, 10.688], [-10.797, -1.309, 11.429], [-3.829, -1.311, 11.412], [-3.947, 1.266, 11.473], [-11.007, 1.245, 11.438], [-8.426, -0.488, 12.18], [-1.474, -0.465, 12.324], [-8.903, -2.94, 12.266], [-7.97, 2.014, 12.165], [-5.425, 0.254, 12.992], [-12.451, 0.298, 13.182], [-5.627, 2.834, 13.11], [-6.465, -2.073, 12.998], [-3.001, 1.064, 13.815], [-9.943, 1.045, 13.665], [-11.065, -1.318, 14.248], [-4.08, -1.396, 14.212], [-8.046, -3.118, 14.603], [-7.715, 1.866, 14.522], [-8.022, -0.496, 14.554], [-1.247, -0.553, 14.906], [-3.28, -0.665, 16.261], [-5.819, 0.338, 15.268], [-7.287, -1.669, 16.366], [-9.375, -3.518, 16.376], [-6.932, 2.642, 16.447], [-9.839, -0.465, 16.034], [-11.908, -2.606, 16.029], [-4.923, -2.894, 15.968], [-12.926, -0.057, 15.658], [-1.292, -0.527, 18.342], [-3.375, 1.064, 18.351], [-5.233, -1.132, 18.206], [-7.21, -3.402, 18.306], [-5.267, 2.79, 18.393], [-7.246, 0.504, 18.178], [-9.228, -1.667, 18.369], [-9.289, 2.114, 18.158], [-11.258, -0.022, 18.207], [-3.269, -0.846, 20.248], [-5.292, 0.798, 20.248], [-7.235, -1.393, 20.248], [-9.178, -3.584, 20.248], [-7.316, 2.441, 20.248], [-9.258, 0.25, 20.248], [-11.201, -1.941, 20.248], [-5.212, -3.036, 20.248], [-13.224, -0.298, 20.248], [-1.286, -0.572, 22.194], [-3.309, 1.071, 22.194], [-5.252, -1.119, 22.194], [-7.195, -3.31, 22.194], [-5.332, 2.714, 22.194], [-7.275, 0.524, 22.194], [-9.218, -1.667, 22.194], [-9.299, 2.167, 22.194], [-11.241, -0.024, 22.194]]}, "structure_relaxed_by_DFT": {"cell_angstrom": [[-6.07, 4.929, 0.0], [-7.852, -4.929, 0.0], [0.0, 0.0, 27.694]], "elements": ["Si", "Si", "Ti", "Ti", "Ti", "Ti", "Si", "Si", "Si", "Si", "Si", "Si", "Si", "Si", "Ti", "Ti", "Ti", "Ti", "Si", "Si", "Si", "Si", "Si", "Si", "Si", "Si", "Ti", "Ti", "Ti", "Ti", "Si", "Si", "Si", "Si", "Si", "Si", "Si", "Si", "Ti", "Ti", "Ti", "Ti", "Si", "Si", "Si", "Si", "Si", "Si", "Pd", "Pd", "Pd", "Pd", "Pd", "Pd", "Pd", "Pd", "Pd", "Pd", "Pd", "Pd", "Pd", "Pd", "Pd", "Pd", "Pd", "Pd", "Pd", "Pd", "Pd", "Pd", "Pd", "Pd", "Pd", "Pd", "Pd", "Pd", "Pd", "Pd", "Pd", "Pd", "Pd", "Pd", "Pd", "Pd"], "positions_angstrom": [[-6.299, 2.991, 5.5], [-7.189, -1.939, 5.5], [-8.185, -4.316, 5.846], [-7.294, 0.614, 5.846], [-11.768, -1.156, 6.572], [-4.807, -1.156, 6.572], [-4.792, 1.391, 6.356], [-5.683, -3.538, 6.356], [-9.344, -0.308, 7.154], [-2.384, -0.308, 7.154], [-9.791, -2.762, 7.19], [-8.9, 2.167, 7.19], [-6.308, 0.433, 8.098], [-7.198, -4.496, 8.098], [-7.373, -1.949, 8.179], [-6.482, 2.98, 8.179], [-3.852, 1.244, 8.912], [-10.812, 1.244, 8.912], [-11.755, -1.136, 9.05], [-4.794, -1.136, 9.05], [-9.323, -2.85, 9.744], [-8.432, 2.079, 9.744], [-8.887, -0.384, 9.746], [-1.926, -0.384, 9.746], [-5.498, 2.802, 10.557], [-6.409, -2.139, 10.496], [-6.498, 0.42, 10.641], [-7.407, -4.51, 10.681], [-10.807, -1.333, 11.437], [-3.828, -1.335, 11.419], [-3.952, 1.24, 11.48], [-11.011, 1.219, 11.46], [-8.419, -0.54, 12.179], [-1.458, -0.496, 12.342], [-8.907, -2.978, 12.267], [-7.984, 1.976, 12.148], [-5.426, 0.197, 12.977], [-12.48, 0.253, 13.166], [-5.626, 2.786, 13.139], [-6.481, -2.136, 12.997], [-3.02, 1.0, 13.821], [-9.92, 0.978, 13.68], [-11.096, -1.353, 14.244], [-4.069, -1.446, 14.164], [-7.279, -3.204, 15.07], [-7.639, 1.739, 14.476], [-8.045, -0.67, 14.573], [-1.216, -0.682, 14.886], [-3.265, -0.733, 16.226], [-5.811, 0.294, 15.249], [-7.369, -1.451, 16.631], [-9.204, -3.655, 16.251], [-7.143, 2.443, 16.514], [-9.887, -0.452, 16.024], [-11.723, -2.787, 16.032], [-5.087, -2.895, 15.935], [-12.972, -0.431, 15.862], [-1.3, -0.63, 18.338], [-3.352, 0.967, 18.34], [-5.207, -1.157, 18.236], [-7.22, -3.482, 18.278], [-5.276, 2.684, 18.327], [-7.265, 0.49, 18.339], [-9.341, -1.824, 18.359], [-9.394, 1.968, 18.12], [-11.293, -0.129, 18.236], [-3.292, -0.942, 20.235], [-5.316, 0.701, 20.235], [-7.258, -1.49, 20.235], [-9.201, -3.681, 20.235], [-7.339, 2.344, 20.235], [-9.282, 0.153, 20.235], [-11.224, -2.038, 20.235], [-5.235, -3.133, 20.235], [-13.248, -0.395, 20.235], [-1.309, -0.668, 22.181], [-3.332, 0.975, 22.181], [-5.275, -1.216, 22.181], [-7.218, -3.407, 22.181], [-5.356, 2.618, 22.181], [-7.299, 0.427, 22.181], [-9.241, -1.764, 22.181], [-9.322, 2.07, 22.181], [-11.265, -0.121, 22.181]]}, "work_of_adhesion_is_capped": "The calculated work to part is larger than the metal's own work of cohesion, so the work of adhesion is the latter. The work to part is the interface's, and a margin of under about 0.1 J/m² doesn't settle which would break first.", "notes_on_the_results": {"warnings": ["The ceramic's top, from which the height is taken, is at its highest Si, and 0.50 Å above the bare face's. Of the atoms in its outer 1 Å, 3 of 6 Si have risen by 0.11 to 0.50 Å. The rest have kept their heights within 0.1 Å.", "The ceramic itself would cleave for less than the work of adhesion, at 3.91 J/m².", "By PET-MAD's energies of known phases, these two would react, by 0.51 eV an atom. This is their contact before any new phase has grown."]}, "run_times": ["search of a film's placings with PET-MAD (84 atoms): 178 s on 16 vCPUs (AMD EPYC).", "r²SCAN+rVV10 relaxation of a slab, 5 runs (36 to 84 atoms): 46 to 1,172 s each on 16 vCPUs (AMD EPYC, Intel Xeon)."]}